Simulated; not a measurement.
{"step": "Pt(CH2CHCH2)2* → Pt(CH2CHCH2)* + CH2CHCH2*", "covered_by": "I*, 9 in the cell, or 5.7 a nm²", "face": "PtSi(011)", "about": "Part of a network of reactions for the thermal atomic layer deposition of PtSi on itself. The slab was cut from the crystal at rev-vdW-DF2's lattice (a = 5.657, b = 3.626, c = 5.967 Å), and is 8.2 Å thick, with its lowest 50% of atoms held and Si outermost. In rev-vdW-DF2 it had the lowest surface energy of 37 endings of 9 low-index faces that aren't polar, each in its smallest cell, at chemical potentials midway between those of the film's equilibria with its two neighbouring solids. In rev-vdW-DF2's tests of this slab with Cl, CO and an adatom, a finer k-mesh than the energies' moved an energy of adsorption by up to 0.02 eV (1.4%), and more held layers by 0.11 eV (9.7%), where the percentages are of those energies' mean size.", "method": "Plane-wave PAW DFT in our DFT code. rev-vdW-DF2 made the structures and vibrations, from starts that learned potentials proposed, and r²SCAN+rVV10, optB88-vdW and RPBE are single points on those structures. optB88-vdW is close kin to rev-vdW-DF2, so their agreement shows little. RPBE has no dispersion, so it binds large fragments too weakly, to the slab and to each other. A star marks what is adsorbed. Energies are electronic, with no zero-point energy unless they say so. PET-MAD ran with D3 dispersion. The slab is Pt48Si48, with its lowest 48 atoms held, in a cell of 1.58 nm² by 27.5 Å, with a dipole correction. Its k-mesh is 2×2 shifted for structures and 2×2 shifted for energies, which are extrapolated from a Gaussian smearing of 0.2 eV. Each energy had a search for lower electronic states. rev-vdW-DF2's also tested for a magnet, and the other methods have spin only where it found one. In a bond or a structure the slab's atoms are marked (s) and the layer's (l), and z is from the slab's highest atom under the layer alone. Atoms count as bonded within 1.22 times the sum of their covalent radii plus 0.1 Å, and hollows of different stacking aren't told apart. Wavenumbers are with the slab held still, so by the reduced mass the stretch of a bond to one of its atoms is too low, by up to about half where that atom is much the lighter. The layer is held still too, so the stretch of a heavy atom's bond to one of its light atoms can be several times too low. The layer's copies are spectators, and whatever the equation names is added to them. Every structure has that same count, which stay whole on the slab but are arranged anew, and its energy is taken against the layer alone, as its own search arranged it, which needn't be the lowest way. What is added can squeeze the spectators into the rest of a small cell, which can cost more than on a wide face at this coverage. Only a metal atom that is added, bare or in a complex, may bond to spectators, and not if one of its ligands is their like. Any other bond to one counts as another species, and so as another step. Whether such a layer would form, or last at a process's temperature, isn't tested here. Each reactant and product is at its lowest found, in a cell of its own with the whole layer. But Pt(CH2CHCH2)2* was sought by landing the free molecule, so a lower form may lie behind a barrier. A path may pass through such a form, and the values still count from the given one.", "the_layer_alone_in_rev-vdW-DF2": {"copies_by_their_bonds": {"I to 1 Si": 8, "I to 2 Pt and 1 Si": 1}, "it_rebuilds_the_face": "It moves atoms of the slab by up to about 0.9 Å."}, "search": "The learned potential PET-MAD began 32 scans, tried tops in 64 further arrangements of the spectators, and refined the lowest. DFT tried 3 of its lowest paths, and a lower one may exist. Moves between sites, of the spectators too, are taken to be faster than the step.", "known_errors": ["Against 15 barriers of small molecules on Ru, Rh, Ir and NiAl, derived from measurements (three are those of functionals that match molecular beams, one of them RPBE), the mean absolute error was 0.41 eV (46% of the mean size) in rev-vdW-DF2, 0.50 (55%) in r²SCAN+rVV10, 0.35 (39%) in optB88-vdW and 0.16 (18%) in RPBE. On average rev-vdW-DF2 put the 7 from the gas 0.56 eV (77%) too low, the 5 splittings on the surface 0.29 eV (31%) too low and the 3 recombinations 0.28 eV (22%) too high. In rev-vdW-DF2, 29 differences between them of over 0.2 eV (0.87 on average) were 58% off, and 86% had the right sign. So rev-vdW-DF2 missed our pass mark (0.2 eV and 25%, with differences under 50% off and 85% right in sign). RPBE met it. Trends between faces are barely tested. No measured case had a halogen, a precursor or a large ligand, or was on Mo or a silicide.", "In all 26 whole reactions that were checked against tabulated enthalpies (of metal halides, carbonyls and RuO₄), all four methods put the way from the gaseous precursor to the film too far uphill, by a mean 1.6 to 1.9 eV a molecule (47% to 57% of the mean size). Their spread doesn't show this error, and how it's shared among the steps is unknown.", "That check is of clean faces. Among spectators only two values were checked, water's binding among O on Ru and CO's barrier to burning among O on Rh (with 0.44 of a layer, against the measured 0.5), and the mean absolute error was 0.18 eV (20% of the mean size) in rev-vdW-DF2, 0.33 (37%) in r²SCAN+rVV10, 0.18 (21%) in optB88-vdW and 0.27 (30%) in RPBE. These are too few for a pass.", "A lower arrangement may exist. A fragment that is no step's reactant has seldom had such a start.", "Of 161 random states and tops on covered faces, a search twice as long from another seed found one lower by over 0.1 eV for 29 (18%), by 1.12 eV at most, and only a higher one for 25. It found one for 1 of the 2 that had none.", "In 14 random cases with no spin in the narrower cells, VASP's r²SCAN+rVV10 gave the saddles' heights over their two ends within 0.008 eV of this program's on average (1.0% of their mean size), and 0.04 eV at worst."], "outcome": "The top is a saddle that was converged on DFT's forces, with a negative curvature along its mode. DFT relaxations from its two sides gave the structures before and after it. Those could stop at 0.05 eV/Å, so either may be a shelf and no true minimum.", "top_above_the_reactants_eV": {"covered": {"rev-vdW-DF2": 0.27, "r²SCAN+rVV10": 0.28, "optB88-vdW": 0.21, "RPBE": 0.14, "range": "0.14 eV, 62% of their mean size (0.07 eV without RPBE)"}, "clean": {"rev-vdW-DF2": 0.56, "r²SCAN+rVV10": 0.57, "optB88-vdW": 0.51, "RPBE": 0.4}}, "top_above_the_free_molecule_eV": {"covered": {"rev-vdW-DF2": -0.44, "r²SCAN+rVV10": -0.55, "optB88-vdW": -0.51, "RPBE": 2.71, "range": "3.26 eV, 310% of their mean size (0.11 eV without RPBE)", "signs": "differ, but only by RPBE's"}, "clean": {"rev-vdW-DF2": -3.32, "r²SCAN+rVV10": -3.88, "optB88-vdW": -3.42, "RPBE": -2.01}}, "rise_of_the_top_from_the_clean_face_eV": {"rev-vdW-DF2": 2.88, "r²SCAN+rVV10": 3.33, "optB88-vdW": 2.91, "RPBE": 4.72, "range": "1.84 eV, 53% of their mean size (0.45 eV without RPBE)", "signs": "agree"}, "entrance": {"about": "A rough estimate of what it costs to get through the layer. PET-MAD pressed the molecule through the layer onto the slab and lifted it off in several ways, and DFT relaxed only the highest point of the lowest one or two, with the height of its centre held and springs that keep its bonds from stretching far, which can raise it. A point whose layer then moved by over 0.8 Å is passed over, so the easiest way in may be lower. It lay 2.9 Å from the slab. That is no saddle, it includes any rearranging of the layer, and the factor has no entropy. The layer moved by up to 0.5 Å in that relaxation, so a point further in may lie higher.", "above_the_free_molecule_eV": {"optB88-vdW": 0.88, "RPBE": 2.94, "signs": "agree"}, "°C": [200, 300, 400], "log10_Boltzmann_factor": {"rev-vdW-DF2": [-10.6, -8.7, -7.4], "r²SCAN+rVV10": [-10.5, -8.7, -7.4], "optB88-vdW": [-9.4, -7.7, -6.6], "RPBE": [-31.3, -25.8, -22.0], "range": [21.9, 18.1, 15.4], "range_without_RPBE": [1.2, 1.0, 0.8]}}, "rates": {"about": "By transition-state theory, at kT/h over the highest in free energy of the top and the two sides, with no tunnelling, diffusion or count of equivalent paths. Where two fragments meet, a constant is per site, and is to be multiplied by both coverages. The adsorbate's atoms vibrate harmonically on a rigid slab, with imaginary modes and those under 50 cm⁻¹ raised to that, which understates the entropy of what is loosely bound. They leave out the layer's own vibrations and the entropy of its arrangements. The products apart have no energy here, so no rise to them is counted.", "°C": [200, 300, 400], "forward": {"rev-vdW-DF2_zero_point_change_to_the_top_eV": -0.04, "rev-vdW-DF2_prefactor_over_the_top_at_300_°C_per_s": "1.2e+13", "log10_rate_constant_per_s": {"rev-vdW-DF2": [10.6, 11.0, 11.4], "r²SCAN+rVV10": [10.5, 11.0, 11.4], "optB88-vdW": [11.2, 11.6, 11.9], "RPBE": [11.9, 12.2, 12.4], "range": [1.4, 1.2, 1.0], "range_without_RPBE": [0.7, 0.6, 0.5]}}, "from_the_gas": {"about": "Of an ideal gas that is trapped at every collision, and then either leaves or takes this step, on 15 sites a nm². It assumes a free way to where the path begins, which may be a ready hole in the layer, so the real chance may be orders of magnitude lower, as by the entrance's factor.", "collisions_per_site_and_s_at_10_Pa": [4800.0, 4400.0, 4100.0], "log10_chance_per_collision_if_the_way_in_is_free": {"rev-vdW-DF2": [-1.9, -2.5, -2.9], "r²SCAN+rVV10": [-0.8, -1.6, -2.2], "optB88-vdW": [-1.2, -2.0, -2.5], "RPBE": [-35.4, -30.2, -26.5], "range": [34.6, 28.6, 24.3], "range_without_RPBE": [1.1, 0.9, 0.7]}}}, "in_rev-vdW-DF2": {"apart": {"Pt(CH2CHCH2)2*": "Pt to 2 Pt and 1 Si; C to 1 Si (×2); Pt to a spectator's I"}, "along_the_path": {"before": {"eV_against_the_top_on_the_structures_mesh": -0.28, "parting_Pt1–C13_Å": 2.37, "bonded": "Pt to 2 Pt and 1 Si; C to 1 Si (×2); Pt to a spectator's I"}, "top": {"eV_against_the_top_on_the_structures_mesh": 0.0, "parting_Pt1–C13_Å": 2.93, "bonded": "Pt to 2 Pt and 1 Si; C to 1 Si (×2); Pt to a spectator's I"}, "after": {"eV_against_the_top_on_the_structures_mesh": -0.09, "parting_Pt1–C13_Å": 3.49, "bonded": "Pt to 2 Pt and 1 Si; C to 1 Si (×2); Pt to a spectator's I"}}, "at_the_top": {"bonds_to_the_slab_Å": {"Pt1–Si(s)": [2.27], "Pt1–Pt(s)": [2.78, 2.98], "C7–Si(s)": [1.93], "C10–Si(s)": [1.91]}, "own_bonds_Å": {"Pt1–C2": 2.2, "Pt1–C5": 2.25, "C2–C5": 1.4, "C5–C7": 1.49, "C10–C13": 1.5, "C13–C15": 1.34}, "bader_charge_e": -1.54, "bader_charges_e": {"Pt1": -0.4, "C2": -0.08, "C5": -0.05, "C7": -0.61, "C10": -0.68, "C13": -0.05, "C15": -0.05}, "work_function_eV": {"the_layer_alone": 4.97, "with_it": 4.72}, "wavenumbers_cm-1": "48i 60 87 107 127 153 188 221 224 240 286 331 337 366 434 523 559 621 718 728 755 894 901 912 919 980 984 1023 1046 1099 1122 1158 1177 1235 1281 1350 1359 1391 1394 1478 1598 2877 2905 2971 3022 3026 3029 3033 3044 3110 3127", "to_the_nearest_spectators_Å": ["Pt1–I(l) 3.02", "H14–I(l) 2.72", "H6–I(l) 2.75"], "structure_Å": "Pt1 0.00 0.00 1.02; C2 -0.96 -0.30 2.97; H3 -0.47 -1.12 3.50; H4 -0.97 0.67 3.48; C5 -1.94 -0.56 2.01; H6 -2.63 0.25 1.78; C7 -2.42 -1.90 1.54; H8 -3.51 -1.97 1.71; H9 -1.92 -2.74 2.04; C10 3.73 -1.24 1.48; H11 3.61 -2.18 2.04; H12 4.76 -0.88 1.69; C13 2.77 -0.18 1.95; H14 2.59 0.65 1.27; C15 2.26 -0.11 3.19; H16 1.68 0.76 3.50; H17 2.43 -0.90 3.93; Pt(s) -0.34 -0.91 -1.59; Pt(s) 1.19 1.55 -1.24; Si(s) -1.17 1.49 -0.23; Si(s) -2.28 -2.01 -0.38; Si(s) 3.84 -1.62 -0.38; I(l) 0.75 -2.91 1.28; I(l) 4.61 2.47 1.23; I(l) -2.55 2.98 1.40"}}, "notes": ["In RPBE the reactant lies above the free molecule at this structure, so barriers and rates from that state mean little there."], "doubts": ["Some of these results are doubtful; see the notes after them."], "notes_on_the_results": {"doubts": ["Pt(CH2CHCH2)2*, with the layer, moves an atom of the slab by about 0.76 Å, so it doesn't simply lie on the face as that was cut.", "In rev-vdW-DF2 2 of 6 starts of Pt(CH2CHCH2)2* didn't stay as they were. The lowest of those became Pt(CH2CHCH2)* + CH2CHCH2*, 0.05 eV below the given state, which may be short-lived."]}, "run_times": ["a search for a fragment's layers with the learned potential PET-MAD (116 atoms): 3,617 s on 16 vCPUs (AMD EPYC).", "anneals by molecular dynamics, and relaxations with a learned potential, and not DFT (105 atoms): 71 s on one shared H100.", "relaxations with a learned potential, and not DFT (105 atoms): 2 s on one shared H100.", "rev-vdW-DF2 relaxation of a slab in our DFT code, 5 runs (105 atoms): 130 to 270 s each on 16 vCPUs (AMD EPYC).", "rev-vdW-DF2 single point on a slab in our DFT code, with a search for lower electronic states, 4 runs (105 to 122 atoms): 48 to 587 s each on 16 vCPUs (AMD EPYC, Intel Xeon).", "a search for a fragment's poses with the learned potential PET-MAD (113 atoms): 1,345 s on 16 vCPUs (AMD EPYC).", "a search for a step's saddles with the learned potential PET-MAD, 2 runs (113 to 122 atoms): 1,325 to 1,722 s each on 16 vCPUs (AMD EPYC, Intel Xeon).", "a search for a fragment's poses among spectators with the learned potential PET-MAD (122 atoms): 2,388 s on 16 vCPUs (Intel Xeon).", "rev-vdW-DF2 search for a saddle and its ends in our DFT code, with the learned potential PET-MAD choosing the steps (122 atoms): 1,327 s on 16 vCPUs (AMD EPYC).", "r²SCAN+rVV10 single point on a slab in our DFT code, with a search for lower electronic states, 2 runs (105 to 122 atoms): 158 to 354 s each on 16 vCPUs (AMD EPYC, Intel Xeon).", "optB88-vdW single point on a slab in our DFT code, with a search for lower electronic states, 2 runs (105 to 122 atoms): 52 to 182 s each on 16 vCPUs (AMD EPYC, Intel Xeon).", "RPBE single point on a slab in our DFT code, with a search for lower electronic states, 2 runs (105 to 122 atoms): 36 to 77 s each on 16 vCPUs (AMD EPYC, Intel Xeon).", "rev-vdW-DF2 force constants of an adsorbate by finite differences in our DFT code, 3 runs (122 atoms): 851 to 2,388 s each on 16 vCPUs (AMD EPYC, Intel Xeon)."]}